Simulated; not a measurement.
{"reaction": "AlCl2(NH2) → AlCl(NH2) + Cl", "what": "Loss of Cl from amidodichloroaluminium as a radical, in the gas", "ligands": {"NH2": "amido"}, "about": "Each species is calculated as one uncharged molecule in vacuum, in its lowest form found, whatever its form in a real solid, liquid or vapour. Molecules are chosen to fill series, and some have never been made.", "series": ["Loss of Cl from MCl2(NH2) as a radical, in the gas", "Loss of X from Al(NH2)X2 as a radical, in the gas", "Loss of Cl from AlCl2Z as a radical, in the gas", "Loss of Cl from AlClₙ(NH2)₃₋ₙ as a radical, in the gas"], "method": {"program": "The DFT code, in Gaussian basis sets, with all electrons and scalar relativity (X2C).", "structures": "Shapes, conformers and spins were searched with the learned potential OrbMol-v2. The lowest few of each spin were then relaxed in PBE0-D3(BJ), which also gave the harmonic vibrations. That used x2c-TZVPPall on C and H, and the energies' basis on other atoms.", "energies": "Single points on those structures, each with a search for lower electronic states, in x2c-TZVPPall (quadruple zeta from K on) with added diffuse functions, and with no counterpoise correction. Open shells are unrestricted, and so is a singlet where that lowers it. Each species has the spin that is lowest in ωB97M-V, which is the main method. ωB97M(2) is a double hybrid.", "CCSD(T)": "On restricted Hartree–Fock orbitals, in x2c-TZVPPall, plus MP2's change on going to x2c-QZVPPall with added diffuse functions. Hf to Hg instead have cc-pwCVTZ-PP and cc-pwCVQZ-PP, with core potentials. The valence is correlated, with any shells just under it, and the rest is frozen. It isn't extrapolated to a complete basis.", "thermal_terms": "An ideal gas at 1 bar, of rigid rotors with PBE0-D3(BJ)'s unscaled harmonic vibrations. The entropy of modes under about 100 cm⁻¹ is damped by Grimme's formula. Only one conformer counts, so entropies and free energies of floppy molecules are rough. All the methods share these terms, and the spin–orbit shift.", "charges_and_bond_orders": "Intrinsic charges and spin populations come from the DFT code's own form of intrinsic atomic orbitals, and bond orders are Wiberg–Mayer indices in similar orbitals.", "spin_orbit_coupling": "Only degenerate radicals' first-order lowering is counted, from their PBE0 orbitals, or for a free atom from the DFT code's built-in PBE atom."}, "check_against_measurements": "This reaction counts as unchecked, as the check had too few cases like it. On 36 measured main-group bond enthalpies (nearly all to H, halogens or alkyls, and none of them to Ga or In), ωB97M-V is off by a mean of 10 kJ/mol (3.1%), and passes the marks that were set beforehand.", "check_of_the_search": "Of 139 random reactions that were searched again, with 2.5 times the effort and other random starts, 0 of 263 species and 2 of 32 saddles came out over 4 kJ/mol lower. The largest fall in a barrier was 41 kJ/mol (13%). The reaction enthalpies moved by a mean of 0.1 kJ/mol (0.04%). That leaves out 1 whose repeat hadn't ended.", "products_less_reactants": {"enthalpy_at_298_K_kJ_per_mol": {"ωB97M-V": 504.7, "PBE0-D3(BJ)": 482.8, "r²SCAN-D4": 487.2, "ωB97M(2)": 493.4, "CCSD(T)": 492.2}, "agreement": "The 5 values agree on its sign. They span 22 kJ/mol, or 4% of ωB97M-V's.", "its_parts_kJ_per_mol": {"ωB97M-V electronic energy": 512.2, "spin–orbit shift": -3.7, "PBE0-D3(BJ) zero-point energy": -6.7, "heating to 298 K": 2.9}, "PBE0-D3(BJ)_entropy_at_298_K_J_per_mol_K": 139, "ωB97M-V_Gibbs_energy_at_1_bar_kJ_per_mol": {"298 K": 463, "500 K": 435, "700 K": 407}, "D3(BJ)_dispersion's_part_of_PBE0's_value_kJ_per_mol": 4.2}, "the_broken_bond_in_PBE0-D3(BJ)": {"ligand": "Cl", "distances_Å": {"Al–Cl": 2.081}, "bond_order": 0.94, "relaxed_force_constant_N_per_m": 270, "ligand's_intrinsic_charge_e": -0.37, "ligand's_Bader_charge_e": -0.82, "electronic_energy_to_part_the_unrelaxed_fragments_kJ_per_mol": 491, "their_relaxation_afterwards_kJ_per_mol": {"the rest": -2, "the ligand": 0}}, "ceilings_on_the_rate": {"method": "A rough ceiling, as no path was searched: the equilibrium constant, times the rate at which the two products would rejoin if every collision of hard spheres 5 Å across did so, and at most kT/h. A barrier to rejoining, a change of spin or the need to line up makes the real rate lower, perhaps by powers of ten. It's the forward rate alone, in the high-pressure limit, so a small molecule at a reactor's pressure can be far slower, and a surface far faster. The rates aren't checked against measurements, and an error of 10 kJ/mol changes one 8-fold at 300 °C. The methods share their entropies, whose error can be tenfold too, and isn't in the spread.", "200 °C": {"log10_of_the_rate_per_s": {"ωB97M-V": -38.6, "PBE0-D3(BJ)": -36.1, "r²SCAN-D4": -36.6, "ωB97M(2)": -37.3, "CCSD(T)": -37.2}, "spread_across_methods_in_powers_of_ten": 2.4, "in_ωB97M-V": {"set_by": "the products' parting", "ΔH_kJ_per_mol": 505, "log10_of_the_prefactor_of_exp(−ΔH/RT)_per_s": 17.2}}, "300 °C": {"log10_of_the_rate_per_s": {"ωB97M-V": -28.9, "PBE0-D3(BJ)": -26.9, "r²SCAN-D4": -27.3, "ωB97M(2)": -27.8, "CCSD(T)": -27.7}, "spread_across_methods_in_powers_of_ten": 2.0, "in_ωB97M-V": {"set_by": "the products' parting", "ΔH_kJ_per_mol": 505, "log10_of_the_prefactor_of_exp(−ΔH/RT)_per_s": 17.2}}, "400 °C": {"log10_of_the_rate_per_s": {"ωB97M-V": -22.1, "PBE0-D3(BJ)": -20.4, "r²SCAN-D4": -20.7, "ωB97M(2)": -21.2, "CCSD(T)": -21.1}, "spread_across_methods_in_powers_of_ten": 1.7, "in_ωB97M-V": {"set_by": "the products' parting", "ΔH_kJ_per_mol": 505, "log10_of_the_prefactor_of_exp(−ΔH/RT)_per_s": 17.1}}}, "species": [{"species": "AlCl2(NH2)", "name": "amidodichloroaluminium", "formula": "H2AlCl2N", "spin": "singlet", "starts_relaxed": {"by the learned potential": 24, "by DFT, until clearly higher": 3}, "in_PBE0-D3(BJ)": {"bonds_to_the_centre": [{"ligand": "Cl", "count": 2, "distances_Å": {"Al–Cl": 2.081}, "bond_order": 0.94, "relaxed_force_constant_N_per_m": 270, "ligand's_intrinsic_charge_e": -0.37}, {"ligand": "NH2", "count": 1, "distances_Å": {"Al–N": 1.746}, "bond_order": 0.94, "relaxed_force_constant_N_per_m": 431, "ligand's_intrinsic_charge_e": -0.39}], "angles_degrees": {"Cl–Al–Cl": [120], "Cl–Al–N": [120]}, "centre's_charge_e": {"intrinsic": 1.13, "Bader": 2.42}, "dipole_moment_D": 2.25, "highest_filled_level_eV": -8.08, "orbital_gap_eV": 7.06, "zero_point_energy_kJ_per_mol": 76.6, "entropy_at_298_K_J_per_mol_K": 323, "strongest_harmonic_infrared_bands_[cm⁻¹,km/mol]": [[393, 144], [579, 68], [711, 183], [871, 128], [1558, 55]], "atoms_Å": "Al 0.000 0.000 0.000; Cl -0.448 1.103 -1.706; Cl 1.855 -0.925 0.185; N -1.181 -0.150 1.277; H -2.096 0.267 1.260; H -1.037 -0.666 2.128"}}, {"species": "AlCl(NH2)", "name": "amidochloroaluminium", "formula": "H2AlClN", "spin": "doublet", "⟨S²⟩_in_ωB97M-V": 0.751, "starts_relaxed": {"by the learned potential": 24, "by DFT, until clearly higher": 3}, "in_PBE0-D3(BJ)": {"bonds_to_the_centre": [{"ligand": "Cl", "count": 1, "distances_Å": {"Al–Cl": 2.115}, "bond_order": 0.97, "relaxed_force_constant_N_per_m": 230, "ligand's_intrinsic_charge_e": -0.39}, {"ligand": "NH2", "count": 1, "distances_Å": {"Al–N": 1.764}, "bond_order": 1.0, "relaxed_force_constant_N_per_m": 388, "ligand's_intrinsic_charge_e": -0.39}], "angles_degrees": {"Cl–Al–N": [117]}, "centre's_charge_e": {"intrinsic": 0.78, "Bader": 1.64}, "centre's_intrinsic_spin_population": 0.87, "dipole_moment_D": 2.25, "highest_filled_level_eV": -6.18, "orbital_gap_eV": 3.49, "zero_point_energy_kJ_per_mol": 69.8, "entropy_at_298_K_J_per_mol_K": 296, "strongest_harmonic_infrared_bands_[cm⁻¹,km/mol]": [[328, 60], [370, 95], [482, 56], [657, 62], [818, 104]], "atoms_Å": "Al 0.000 0.000 0.000; Cl -0.831 -1.210 -1.523; N -1.123 0.653 1.195; H -2.117 0.483 1.190; H -0.865 1.241 1.969"}}, {"species": "Cl", "name": "chlorine atom", "formula": "Cl", "smiles": "[Cl]", "spin": "doublet", "⟨S²⟩_in_ωB97M-V": 0.752}], "run_times": ["search over shapes, conformers and spins, with the learned potential OrbMol-v2, 2 runs (5 to 6 atoms): 17 to 26 s each on 4 vCPUs (AMD EPYC).", "PBE0-D3(BJ) relaxations and vibrations, in the DFT code, 3 runs (1 to 6 atoms): 5 to 97 s each on 4 vCPUs (AMD EPYC, Intel Xeon).", "single points in four functionals, with PBE0's charges and bond orders, in the DFT code, 3 runs (1 to 6 atoms): 7 to 37 s each on 4 vCPUs (AMD EPYC, Intel Xeon).", "CCSD(T) in a triple-zeta basis, and MP2 in a quadruple-zeta one, in the DFT code (6 atoms): 8 s on 8 vCPUs (AMD EPYC).", "CCSD(T) in a triple-zeta basis, and MP2 in a quadruple-zeta one, in the DFT code, 2 runs (1 to 5 atoms): 4 to 19 s each on 4 vCPUs (AMD EPYC).", "PBE0-D3(BJ) single points of the two unrelaxed fragments, in the DFT code (5 atoms): 5 s on 4 vCPUs (AMD EPYC)."]}